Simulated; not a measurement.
{"formula": "NiPd3", "space_group": "I4/mmm", "property": "plasma frequency and Fermi velocity", "method": {"name": "r²SCAN", "program": "The DFT code and BoltzTraP2 26.3.1", "known_error": "In our tests on 28 metals, its plasma frequencies missed the measured ones by 13% in the median and were mostly too high, most of all in the magnets Fe and FeSn, at 1.7 and 2.6 times the measured."}, "notes": ["BoltzTraP2 interpolated the bands from 2041 irreducible k-points. The sums over the Fermi surface are at 300 K, without spin–orbit coupling. The plasma frequency is Drude's, unscreened. All electrons are taken to have one mean free path λ, which isn't calculated. Correlations that make electrons heavier are left out.", "These are the figures of the magnetic order that is given, and can change much with that order.", "The remaining notes are on the crystal's structure and ground state.", "r²SCAN can give a metal moments that are too large, or that the real one lacks, and can choose the wrong order."], "structure": {"cell": {"a": 3.829, "c": 7.647}, "sites": [["Ni", "2a", 0, 0, 0], ["Pd", "2b", 0, 0, 0.5], ["Pd", "4d", 0, 0.5, 0.25]], "relaxed_in": "r²SCAN", "starting_structure": "a calculated one from the Alexandria database"}, "values": {"plasma_frequency_eV": 5.54, "rms_fermi_velocity_1e5_m_per_s": 3.91, "resistivity_times_mean_free_path_1e-16_ohm_m2": 8.07, "lowest_plasma_frequency_eV": 5.33, "highest_plasma_frequency_eV": 5.64, "resistivity_times_mean_free_path_along_best_axis_1e-16_ohm_m2": 7.49, "resistivity_times_mean_free_path_along_worst_axis_1e-16_ohm_m2": 9.55, "spin_polarisation_of_current_percent": -6}, "ground_state": {"method": "r²SCAN", "program": "dft", "energy_above_hull_meV_per_atom": 44, "magnetic_order": "ferromagnetic"}, "notes_on_the_results": {"notes": ["The plasma frequency is 5.64 eV in the ab plane and 5.33 along c, with a root mean square of 5.54.", "The resistivity times λ is 7.49 × 10⁻¹⁶ Ω m² in the ab plane and 9.55 along c, with a harmonic mean of 8.07.", "The mean plasma frequency is 3.79 eV for the majority spin and 4.04 eV for the minority spin, which add in squares. In these sums the two spins have 0.15 and 0.93 states per eV and atom, with root-mean-square velocities of 7.28 and 3.07 × 10⁵ m/s. With one relaxation time, the current's spin polarisation is 6%, in favour of the minority spin.", "The remaining notes are on the crystal's structure and ground state.", "The crystal lies 44 meV per atom above another structure of this formula, one built by analogy with a form of NiPdPt₂, in space group P4/mmm."]}, "run_times": {"this_property": ["r²SCAN single point with band energies, 10 runs (4 atoms, 3,456 k-points, spin-polarised): from 11 s (bands at 163 k-points) to 18 s (bands at 425 k-points) on 16 vCPUs (AMD EPYC), summing to 2.5 min.", "BoltzTraP2, band interpolation and Boltzmann transport, 4 runs (4 atoms, 13 bands): from 29 s (163 irreducible k-points) to 56 s (2,041 irreducible k-points) on 4 vCPUs (AMD EPYC), summing to 2.5 min.", "Together these used 50 vCPU-minutes."]}}